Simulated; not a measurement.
{"material": "amorphous Ti₀.₆Ga₀.₄O₁.₈ on InSb", "family": "amorphous insulators on silicon, germanium and other cubic channels", "design": {"channel": "InSb", "host": "Ti", "guest": "Ga", "share": 0.4, "nitrogen": 0}, "what": "one periodic stack of amorphous Ti₀.₆Ga₀.₄O₁.₈ and InSb(001), with two interfaces", "formula": "Ga28In48Ti42O138Sb40", "method": "A stack is periodic, with two abrupt interfaces on InSb(001), and has no native oxide, interlayer, hydrogen or fixed charge. Both of the channel's faces end in In. The insulator has just enough extra anions to take the electrons of the faces' cut bonds. The insulator was melted and quenched between the faces by the learned potential PET-MAD, with every mass set to 25 u, under restraints that keep the channel whole, its back bonds free of anions, the anions apart and the film unpolarised. Then r²SCAN relaxed it for up to about eight steps at one k-point, with the channel's inner planes held, and lined up the two sides by the potentials at their atoms. The insulator's edges are medians over 6 cells of the glass alone, which PET-MAD quenched and r²SCAN relaxed. They are from PBE0 with 1/ε∞ of exact exchange, in one snapshot of PET-MAD's zero-point and 300 K vibrations. The channel's edges are HSE06's at r²SCAN's lattice, with the valence edge raised as spin–orbit coupling raises r²SCAN's. The code is our DFT code, but for the channel's lattice and spin–orbit shift and the glass's ε∞, which are VASP's.", "check_against_measurements": {"summary": "This method failed its check, against internal photoemission from one group on 12 channels and photoemission from seven groups on silicon. Between channels, a change in the insulator's conduction edge over the channel's valence edge was 0.68 eV off (root mean square), where 0.5 was allowed and predicting no change gives 0.70. A change of insulator was 0.69 eV off for electrons, against 0.64, and 0.87 for holes, against 0.92. Without silica, both were about twice as far off as predicting no change. Against internal photoemission, the conduction edges of insulators other than silica lay 0.5 eV too low on silicon, on average, and 0.5 eV too high on germanium. Barriers for holes were 0.7 eV too high on average, and Al₂O₃'s and HfO₂'s on silicon 0.9 to 2.3 eV too high. Nine of the alloy channels weren't compared, SiGe among them. The channel's gap, which the barrier for electrons subtracts, is unchecked, as are the density, the permittivity and the bonds.", "properties": {}}, "caveats": ["The potential feels no long-range field, and it sets where the ions near the interface end up, and so the interface's dipole. Melting eight pairs again in r²SCAN moved their mean barriers by up to 0.7 eV, and the standard errors leave that out.", "A stack has a gap if r²SCAN gives it over 0.3 eV at its one k-point. The others are averaged in, and the mean is unsound if they are the majority.", "By our own rule, a cell is partly crystallised if its cations' strongest Bragg peak is over half a perfect crystal's. Glassy ones have 0.15 to 0.4 of it, and some lie between.", "The hybrid's gaps of these glasses can miss those of real films by about 2 eV either way. Silica's is 9.9 eV against a measured 8.9 (Afanas'ev and Stesmans, 2000)."], "caution": "Some of these results are doubtful; see the notes after them.", "this_stack": {"electron_barrier_ev": 1.7, "hole_barrier_ev": 3.439, "r2scan_gap_at_one_k_point_ev": 0.985}, "mean_of_all_stacks": {"electron_barrier_ev": 1.999, "hole_barrier_ev": 3.141, "percent_with_a_gap": 100.0}, "partly_crystallised": false, "strongest_bragg_peak_of_the_cations": 0.17, "mean_atom_of_the_channel_faces": {"bonds_to_insulator_anions": 2.625, "bonds_to_insulator_cations": 0.25, "bonds_along_the_face": 0.0, "share_with_under_four_bonds": 0.0}, "largest_force_left_ev_angstrom": 0.079, "quench_ps": 15.0, "structure_from_learned_potential": {"lattice_angstrom": [[13.113, 0.0, 0.0], [0.0, 13.113, 0.0], [0.0, 0.0, 33.729]], "sites_fractional": [["In", 0.9739, 0.9715, 0.4863], ["In", 0.2681, 0.2764, 0.488], ["In", 0.0283, 0.5252, 0.497], ["In", 0.2633, 0.7568, 0.4966], ["In", 0.4961, 0.9692, 0.4912], ["In", 0.7178, 0.2195, 0.4797], ["In", 0.4676, 0.4782, 0.478], ["In", 0.7632, 0.8015, 0.4896], ["Sb", 0.1238, 0.3851, 0.4386], ["Sb", 0.3768, 0.1214, 0.4433], ["Sb", 0.1318, 0.8729, 0.4414], ["Sb", 0.3673, 0.6339, 0.4366], ["Sb", 0.6178, 0.37, 0.4334], ["Sb", 0.8798, 0.1253, 0.4373], ["Sb", 0.6217, 0.8759, 0.4322], ["Sb", 0.8774, 0.6356, 0.4478], ["In", 0.0044, 0.2558, 0.3895], ["In", 0.2503, 0.0028, 0.3916], ["In", 0.0031, 0.7505, 0.3923], ["In", 0.2492, 0.5007, 0.3885], ["In", 0.4902, 0.2403, 0.3885], ["In", 0.7524, 0.003, 0.3882], ["In", 0.4982, 0.7469, 0.3872], ["In", 0.7573, 0.5065, 0.3925], ["Sb", 0.125, 0.125, 0.3402], ["Sb", 0.375, 0.375, 0.3402], ["Sb", 0.125, 0.625, 0.3402], ["Sb", 0.375, 0.875, 0.3402], ["Sb", 0.625, 0.125, 0.3402], ["Sb", 0.875, 0.375, 0.3402], ["Sb", 0.625, 0.625, 0.3402], ["Sb", 0.875, 0.875, 0.3402], ["In", 0.0, 0.0, 0.2916], ["In", 0.25, 0.25, 0.2916], ["In", 0.0, 0.5, 0.2916], ["In", 0.25, 0.75, 0.2916], ["In", 0.5, 0.0, 0.2916], ["In", 0.75, 0.25, 0.2916], ["In", 0.5, 0.5, 0.2916], ["In", 0.75, 0.75, 0.2916], ["Sb", 0.125, 0.375, 0.243], ["Sb", 0.375, 0.125, 0.243], ["Sb", 0.125, 0.875, 0.243], ["Sb", 0.375, 0.625, 0.243], ["Sb", 0.625, 0.375, 0.243], ["Sb", 0.875, 0.125, 0.243], ["Sb", 0.625, 0.875, 0.243], ["Sb", 0.875, 0.625, 0.243], ["In", 0.0, 0.25, 0.1944], ["In", 0.25, 0.0, 0.1944], ["In", 0.0, 0.75, 0.1944], ["In", 0.25, 0.5, 0.1944], ["In", 0.5, 0.25, 0.1944], ["In", 0.75, 0.0, 0.1944], ["In", 0.5, 0.75, 0.1944], ["In", 0.75, 0.5, 0.1944], ["Sb", 0.125, 0.125, 0.1458], ["Sb", 0.375, 0.375, 0.1458], ["Sb", 0.125, 0.625, 0.1458], ["Sb", 0.375, 0.875, 0.1458], ["Sb", 0.625, 0.125, 0.1458], ["Sb", 0.875, 0.375, 0.1458], ["Sb", 0.625, 0.625, 0.1458], ["Sb", 0.875, 0.875, 0.1458], ["In", 0.0058, 0.9941, 0.0933], ["In", 0.2542, 0.2432, 0.0979], ["In", 0.9986, 0.5039, 0.0988], ["In", 0.2474, 0.7496, 0.0936], ["In", 0.5028, 0.9998, 0.0963], ["In", 0.7565, 0.241, 0.0977], ["In", 0.4901, 0.51, 0.0972], ["In", 0.7466, 0.7579, 0.0957], ["Sb", 0.1204, 0.37, 0.0553], ["Sb", 0.3641, 0.1091, 0.0486], ["Sb", 0.1175, 0.8568, 0.0392], ["Sb", 0.3721, 0.627, 0.0422], ["Sb", 0.6161, 0.3703, 0.0574], ["Sb", 0.896, 0.1402, 0.0474], ["Sb", 0.6307, 0.8864, 0.0441], ["Sb", 0.8933, 0.6453, 0.0498], ["In", 0.998, 0.2928, 0.9917], ["In", 0.2663, 0.9634, 0.9938], ["In", 0.0197, 0.7046, 0.9798], ["In", 0.2269, 0.4927, 0.0015], ["In", 0.4757, 0.2607, 0.0103], ["In", 0.7829, 0.006, 0.0006], ["In", 0.48, 0.7816, 0.9972], ["In", 0.7686, 0.4894, 0.0253], ["O", 0.9997, 0.7469, 0.5888], ["Ga", 0.1253, 0.7255, 0.57], ["O", 0.6091, 0.1863, 0.8837], ["Ti", 0.1504, 0.5812, 0.6589], ["O", 0.345, 0.342, 0.988], ["O", 0.9551, 0.4092, 0.5378], ["O", 0.384, 0.8819, 0.9725], ["O", 0.1827, 0.0439, 0.866], ["O", 0.5737, 0.5698, 0.888], ["O", 0.3591, 0.8856, 0.8811], ["O", 0.3208, 0.5558, 0.7798], ["O", 0.4003, 0.7282, 0.8248], ["O", 0.2049, 0.4072, 0.824], ["O", 0.1754, 0.7519, 0.7559], ["Ga", 0.5714, 0.8808, 0.719], ["O", 0.1437, 0.5539, 0.7181], ["O", 0.775, 0.1227, 0.9524], ["O", 0.9613, 0.7774, 0.7757], ["O", 0.7074, 0.2411, 0.8006], ["Ti", 0.4613, 0.2189, 0.8719], ["O", 0.5814, 0.2483, 0.5844], ["O", 0.1767, 0.6095, 0.598], ["Ti", 0.3238, 0.9359, 0.556], ["O", 0.808, 0.37, 0.6096], ["O", 0.1382, 0.6451, 0.5213], ["Ti", 0.5981, 0.4666, 0.6931], ["Ti", 0.1924, 0.2866, 0.8623], ["O", 0.2682, 0.5053, 0.659], ["Ti", 0.8329, 0.9647, 0.8431], ["O", 0.6223, 0.3989, 0.6461], ["Ti", 0.8724, 0.8019, 0.7137], ["O", 0.8769, 0.9073, 0.969], ["Ti", 0.0831, 0.4772, 0.8404], ["O", 0.9018, 0.0493, 0.8109], ["O", 0.9406, 0.6915, 0.6958], ["Ga", 0.8561, 0.6376, 0.9007], ["Ti", 0.0615, 0.4937, 0.9306], ["O", 0.5909, 0.6, 0.812], ["O", 0.3187, 0.0348, 0.8106], ["O", 0.9899, 0.0841, 0.6269], ["O", 0.0226, 0.7807, 0.9228], ["O", 0.8139, 0.7643, 0.9136], ["Ti", 0.2155, 0.7928, 0.7034], ["O", 0.4235, 0.165, 0.7445], ["O", 0.8207, 0.9894, 0.896], ["Ti", 0.4255, 0.5394, 0.9025], ["Ga", 0.4529, 0.666, 0.7031], ["O", 0.6524, 0.9505, 0.6804], ["O", 0.3514, 0.2944, 0.8436], ["Ti", 0.9214, 0.0815, 0.5776], ["Ti", 0.6528, 0.6665, 0.7668], ["Ti", 0.6826, 0.1007, 0.685], ["Ti", 0.6693, 0.5087, 0.8471], ["O", 0.7716, 0.5287, 0.8882], ["O", 0.4844, 0.8196, 0.5874], ["Ga", 0.2005, 0.6121, 0.7638], ["O", 0.0896, 0.5514, 0.7917], ["Ti", 0.7438, 0.9268, 0.6344], ["Ga", 0.784, 0.45, 0.7431], ["Ti", 0.1104, 0.0981, 0.9151], ["O", 0.3807, 0.2432, 0.5416], ["O", 0.8048, 0.962, 0.5034], ["Ga", 0.0607, 0.2137, 0.6348], ["O", 0.0891, 0.9649, 0.7872], ["O", 0.2422, 0.025, 0.5312], ["Ga", 0.4312, 0.0847, 0.6989], ["O", 0.4954, 0.657, 0.7547], ["O", 0.1385, 0.7685, 0.8386], ["O", 0.5791, 0.2027, 0.9692], ["O", 0.864, 0.2118, 0.8807], ["Ga", 0.3031, 0.1015, 0.624], ["O", 0.9303, 0.1538, 0.7492], ["O", 0.7953, 0.1137, 0.5601], ["O", 0.9298, 0.6613, 0.8537], ["Ga", 0.9813, 0.2577, 0.7163], ["O", 0.6701, 0.9664, 0.5921], ["O", 0.2418, 0.2443, 0.9105], ["O", 0.8669, 0.395, 0.9889], ["Ga", 0.6375, 0.3652, 0.5594], ["O", 0.9578, 0.2273, 0.5708], ["O", 0.1427, 0.4483, 0.5364], ["O", 0.8444, 0.3171, 0.7334], ["O", 0.0213, 0.045, 0.5413], ["Ti", 0.4368, 0.7801, 0.8732], ["Ti", 0.5426, 0.2699, 0.644], ["O", 0.4823, 0.3299, 0.6899], ["O", 0.2255, 0.8171, 0.5563], ["O", 0.5803, 0.7172, 0.9564], ["O", 0.4799, 0.3765, 0.7814], ["O", 0.7694, 0.7685, 0.5515], ["Ti", 0.7107, 0.0163, 0.5374], ["O", 0.8709, 0.9405, 0.5912], ["O", 0.5424, 0.1333, 0.6724], ["O", 0.4311, 0.6134, 0.615], ["O", 0.6219, 0.8908, 0.5262], ["O", 0.9385, 0.4013, 0.9166], ["O", 0.2991, 0.3428, 0.7568], ["O", 0.5452, 0.7653, 0.6874], ["O", 0.4018, 0.109, 0.8877], ["O", 0.522, 0.4148, 0.5336], ["O", 0.3122, 0.4626, 0.5851], ["Ga", 0.7966, 0.2054, 0.7604], ["Ti", 0.8131, 0.4398, 0.9403], ["O", 0.616, 0.8195, 0.767], ["O", 0.5072, 0.1615, 0.8178], ["O", 0.0728, 0.2061, 0.8726], ["Ga", 0.8574, 0.3272, 0.5616], ["O", 0.1128, 0.3964, 0.9636], ["O", 0.1728, 0.211, 0.8129], ["O", 0.7237, 0.5366, 0.9665], ["O", 0.6055, 0.3918, 0.8465], ["Ti", 0.441, 0.0618, 0.7861], ["O", 0.7456, 0.7526, 0.7106], ["O", 0.575, 0.6835, 0.5524], ["Ti", 0.9609, 0.0156, 0.7625], ["O", 0.1483, 0.7192, 0.666], ["O", 0.2084, 0.929, 0.7004], ["Ga", 0.1848, 0.2663, 0.7632], ["Ga", 0.4752, 0.1556, 0.5672], ["O", 0.3075, 0.4678, 0.9186], ["O", 0.3923, 0.6704, 0.9036], ["O", 0.5093, 0.9608, 0.8072], ["O", 0.6318, 0.1017, 0.508], ["O", 0.6948, 0.2317, 0.6617], ["O", 0.7448, 0.314, 0.5295], ["O", 0.9126, 0.5135, 0.733], ["Ti", 0.9009, 0.8721, 0.9191], ["O", 0.8325, 0.5984, 0.6306], ["Ga", 0.0913, 0.8207, 0.7936], ["O", 0.3199, 0.9716, 0.607], ["O", 0.0935, 0.5756, 0.8819], ["Ti", 0.6066, 0.5921, 0.9416], ["Ga", 0.8083, 0.3173, 0.6612], ["O", 0.3353, 0.7336, 0.7017], ["O", 0.9296, 0.8616, 0.8527], ["O", 0.421, 0.1751, 0.6174], ["O", 0.343, 0.6387, 0.5373], ["O", 0.1752, 0.1391, 0.6059], ["Ti", 0.8998, 0.8168, 0.5645], ["Ga", 0.0575, 0.716, 0.8755], ["O", 0.1478, 0.2352, 0.5292], ["O", 0.57, 0.8174, 0.8599], ["Ti", 0.3277, 0.3382, 0.9353], ["Ga", 0.6457, 0.1457, 0.8328], ["Ti", 0.9681, 0.3004, 0.8785], ["Ti", 0.3485, 0.4077, 0.8108], ["Ga", 0.4275, 0.3045, 0.7385], ["O", 0.7384, 0.4582, 0.7974], ["O", 0.876, 0.877, 0.6664], ["O", 0.6826, 0.4914, 0.5743], ["O", 0.1983, 0.0505, 0.9496], ["O", 0.9364, 0.5805, 0.9408], ["Ga", 0.667, 0.7114, 0.6675], ["O", 0.1892, 0.1215, 0.7515], ["O", 0.0251, 0.5203, 0.6562], ["Ga", 0.6258, 0.3638, 0.7907], ["Ti", 0.7324, 0.5016, 0.6227], ["O", 0.6387, 0.5816, 0.6545], ["Ga", 0.9322, 0.0082, 0.6676], ["O", 0.3016, 0.0996, 0.679], ["O", 0.7646, 0.8494, 0.8204], ["O", 0.6964, 0.793, 0.6247], ["Ti", 0.4412, 0.6143, 0.8022], ["O", 0.0277, 0.0157, 0.7073], ["O", 0.4897, 0.5256, 0.9522], ["O", 0.7231, 0.3409, 0.9311], ["Ti", 0.8733, 0.7532, 0.8167], ["Ti", 0.1675, 0.0673, 0.7038], ["O", 0.0713, 0.3408, 0.7451], ["O", 0.0986, 0.3334, 0.6089], ["O", 0.6473, 0.3794, 0.7342], ["Ti", 0.0728, 0.336, 0.558], ["O", 0.451, 0.3103, 0.9135], ["Ti", 0.3912, 0.494, 0.637], ["O", 0.4115, 0.5043, 0.8433], ["Ti", 0.4477, 0.6926, 0.571], ["Ti", 0.9059, 0.567, 0.6755], ["O", 0.9509, 0.8302, 0.516], ["O", 0.4523, 0.03, 0.5468], ["Ti", 0.4039, 0.3722, 0.5585], ["Ga", 0.8913, 0.1103, 0.919], ["O", 0.4507, 0.3755, 0.6144], ["Ga", 0.1761, 0.0677, 0.8096], ["O", 0.3862, 0.8592, 0.5113], ["O", 0.1089, 0.1929, 0.6864], ["O", 0.1267, 0.5898, 0.9661], ["O", 0.7918, 0.4539, 0.6797], ["Ti", 0.6229, 0.8858, 0.8188], ["Ga", 0.1489, 0.1073, 0.5531], ["Ga", 0.0427, 0.4823, 0.7456], ["O", 0.0006, 0.1939, 0.9433], ["O", 0.7755, 0.6727, 0.7916], ["O", 0.1111, 0.3899, 0.8864], ["O", 0.471, 0.9775, 0.7312], ["O", 0.938, 0.2648, 0.6648], ["O", 0.0027, 0.0137, 0.9141], ["O", 0.7999, 0.0576, 0.6562], ["Ga", 0.3176, 0.0101, 0.8689], ["O", 0.7117, 0.1155, 0.735], ["O", 0.6916, 0.0163, 0.8305], ["Ti", 0.6731, 0.2112, 0.9336], ["O", 0.4658, 0.5302, 0.6878], ["Ti", 0.2358, 0.5467, 0.5538], ["Ti", 0.6225, 0.8104, 0.5713], ["O", 0.9754, 0.3921, 0.8341], ["O", 0.6715, 0.5681, 0.7299], ["O", 0.3357, 0.4202, 0.5094], ["O", 0.8709, 0.931, 0.7428]]}, "structure_after_r2scan": {"lattice_angstrom": [[13.113, 0.0, 0.0], [0.0, 13.113, 0.0], [0.0, 0.0, 33.729]], "sites_fractional": [["In", 0.9755, 0.9722, 0.4858], ["In", 0.2639, 0.2763, 0.4847], ["In", 0.0286, 0.5262, 0.4967], ["In", 0.2621, 0.7613, 0.4957], ["In", 0.4951, 0.9733, 0.491], ["In", 0.7192, 0.2185, 0.4788], ["In", 0.4712, 0.4749, 0.4758], ["In", 0.7601, 0.797, 0.4864], ["Sb", 0.1211, 0.3889, 0.438], ["Sb", 0.3761, 0.1228, 0.443], ["Sb", 0.1314, 0.8743, 0.4408], ["Sb", 0.3692, 0.6349, 0.4378], ["Sb", 0.62, 0.3679, 0.4325], ["Sb", 0.8818, 0.1265, 0.4376], ["Sb", 0.6188, 0.8787, 0.4317], ["Sb", 0.8785, 0.6355, 0.4476], ["In", 0.0044, 0.2565, 0.3891], ["In", 0.2506, 0.0035, 0.391], ["In", 0.0031, 0.7504, 0.3918], ["In", 0.2509, 0.5028, 0.3886], ["In", 0.4901, 0.2399, 0.3878], ["In", 0.7538, 0.0047, 0.3881], ["In", 0.498, 0.7463, 0.387], ["In", 0.758, 0.5074, 0.3921], ["Sb", 0.125, 0.125, 0.3402], ["Sb", 0.375, 0.375, 0.3402], ["Sb", 0.125, 0.625, 0.3402], ["Sb", 0.375, 0.875, 0.3402], ["Sb", 0.625, 0.125, 0.3402], ["Sb", 0.875, 0.375, 0.3402], ["Sb", 0.625, 0.625, 0.3402], ["Sb", 0.875, 0.875, 0.3402], ["In", 0.0, 0.0, 0.2916], ["In", 0.25, 0.25, 0.2916], ["In", 0.0, 0.5, 0.2916], ["In", 0.25, 0.75, 0.2916], ["In", 0.5, 0.0, 0.2916], ["In", 0.75, 0.25, 0.2916], ["In", 0.5, 0.5, 0.2916], ["In", 0.75, 0.75, 0.2916], ["Sb", 0.125, 0.375, 0.243], ["Sb", 0.375, 0.125, 0.243], ["Sb", 0.125, 0.875, 0.243], ["Sb", 0.375, 0.625, 0.243], ["Sb", 0.625, 0.375, 0.243], ["Sb", 0.875, 0.125, 0.243], ["Sb", 0.625, 0.875, 0.243], ["Sb", 0.875, 0.625, 0.243], ["In", 0.0, 0.25, 0.1944], ["In", 0.25, 0.0, 0.1944], ["In", 0.0, 0.75, 0.1944], ["In", 0.25, 0.5, 0.1944], ["In", 0.5, 0.25, 0.1944], ["In", 0.75, 0.0, 0.1944], ["In", 0.5, 0.75, 0.1944], ["In", 0.75, 0.5, 0.1944], ["Sb", 0.125, 0.125, 0.1458], ["Sb", 0.375, 0.375, 0.1458], ["Sb", 0.125, 0.625, 0.1458], ["Sb", 0.375, 0.875, 0.1458], ["Sb", 0.625, 0.125, 0.1458], ["Sb", 0.875, 0.375, 0.1458], ["Sb", 0.625, 0.625, 0.1458], ["Sb", 0.875, 0.875, 0.1458], ["In", 0.0058, 0.9932, 0.0934], ["In", 0.2555, 0.2417, 0.0987], ["In", 0.9988, 0.5038, 0.099], ["In", 0.2483, 0.7482, 0.0932], ["In", 0.5033, 0.9993, 0.0958], ["In", 0.756, 0.2413, 0.0981], ["In", 0.4909, 0.5097, 0.0974], ["In", 0.7469, 0.7575, 0.0955], ["Sb", 0.1154, 0.3618, 0.0565], ["Sb", 0.3639, 0.1099, 0.0474], ["Sb", 0.1174, 0.8549, 0.0385], ["Sb", 0.3705, 0.6213, 0.0419], ["Sb", 0.6175, 0.3712, 0.0565], ["Sb", 0.8918, 0.136, 0.047], ["Sb", 0.6288, 0.8824, 0.0431], ["Sb", 0.8946, 0.643, 0.0481], ["In", 0.9972, 0.2806, 0.9919], ["In", 0.2698, 0.96, 0.9944], ["In", 0.0278, 0.6943, 0.9803], ["In", 0.2287, 0.4783, 0.0037], ["In", 0.4783, 0.2614, 0.0105], ["In", 0.7806, 0.9992, 0.0002], ["In", 0.4797, 0.774, 0.9974], ["In", 0.7719, 0.486, 0.0236], ["O", 0.9945, 0.7473, 0.5908], ["Ga", 0.1176, 0.736, 0.5683], ["O", 0.6137, 0.1748, 0.8824], ["Ti", 0.154, 0.5867, 0.6591], ["O", 0.3513, 0.3526, 0.9867], ["O", 0.9568, 0.4103, 0.5373], ["O", 0.3849, 0.8758, 0.9728], ["O", 0.1844, 0.0357, 0.8652], ["O", 0.5847, 0.5746, 0.8845], ["O", 0.3642, 0.8803, 0.8788], ["O", 0.3297, 0.5499, 0.7776], ["O", 0.4102, 0.7261, 0.8192], ["O", 0.2154, 0.4046, 0.8252], ["O", 0.1855, 0.7471, 0.7576], ["Ga", 0.5752, 0.8765, 0.7169], ["O", 0.1492, 0.5506, 0.7174], ["O", 0.7733, 0.1134, 0.951], ["O", 0.9733, 0.7722, 0.7777], ["O", 0.71, 0.2352, 0.7995], ["Ti", 0.4666, 0.2104, 0.8708], ["O", 0.5826, 0.2454, 0.584], ["O", 0.1756, 0.6235, 0.5995], ["Ti", 0.3186, 0.9419, 0.554], ["O", 0.8087, 0.3664, 0.6082], ["O", 0.1333, 0.6495, 0.5219], ["Ti", 0.6053, 0.4644, 0.6912], ["Ti", 0.2032, 0.2851, 0.8643], ["O", 0.2716, 0.5116, 0.6566], ["Ti", 0.8377, 0.9558, 0.8426], ["O", 0.6221, 0.3958, 0.6447], ["Ti", 0.8727, 0.8003, 0.711], ["O", 0.8766, 0.9029, 0.9682], ["Ti", 0.0919, 0.4731, 0.8402], ["O", 0.9093, 0.0394, 0.8103], ["O", 0.9407, 0.6875, 0.6957], ["Ga", 0.8624, 0.6278, 0.9003], ["Ti", 0.0647, 0.4841, 0.9308], ["O", 0.6011, 0.598, 0.8088], ["O", 0.3217, 0.0298, 0.8097], ["O", 0.9917, 0.0847, 0.626], ["O", 0.0244, 0.7709, 0.9236], ["O", 0.8166, 0.7529, 0.914], ["Ti", 0.2234, 0.7917, 0.7057], ["O", 0.4253, 0.1574, 0.7434], ["O", 0.8197, 0.9792, 0.8952], ["Ti", 0.4388, 0.5401, 0.8974], ["Ga", 0.4585, 0.66, 0.6996], ["O", 0.6562, 0.9473, 0.6791], ["O", 0.3618, 0.2919, 0.8436], ["Ti", 0.9223, 0.0853, 0.5762], ["Ti", 0.6645, 0.6635, 0.7634], ["Ti", 0.6841, 0.0978, 0.6842], ["Ti", 0.6782, 0.5055, 0.8445], ["O", 0.7789, 0.5189, 0.8864], ["O", 0.4925, 0.8184, 0.5897], ["Ga", 0.2087, 0.6065, 0.7628], ["O", 0.0985, 0.5449, 0.7911], ["Ti", 0.7475, 0.9282, 0.6323], ["Ga", 0.7891, 0.4459, 0.7412], ["Ti", 0.108, 0.0844, 0.9149], ["O", 0.3769, 0.2423, 0.5432], ["O", 0.8059, 0.9549, 0.5022], ["Ga", 0.0617, 0.214, 0.6344], ["O", 0.0952, 0.9591, 0.7868], ["O", 0.2413, 0.0331, 0.5283], ["Ga", 0.4326, 0.078, 0.6973], ["O", 0.5074, 0.6477, 0.7503], ["O", 0.1466, 0.765, 0.8407], ["O", 0.5808, 0.1931, 0.9708], ["O", 0.8752, 0.1998, 0.8789], ["Ga", 0.302, 0.1028, 0.6235], ["O", 0.9325, 0.1454, 0.748], ["O", 0.7977, 0.1134, 0.5572], ["O", 0.9361, 0.6543, 0.8534], ["Ga", 0.9839, 0.2528, 0.7164], ["O", 0.6737, 0.9678, 0.5909], ["O", 0.2593, 0.2486, 0.9113], ["O", 0.8669, 0.3865, 0.9878], ["Ga", 0.6367, 0.3625, 0.5586], ["O", 0.9591, 0.2291, 0.5715], ["O", 0.1445, 0.4553, 0.5382], ["O", 0.8481, 0.312, 0.7339], ["O", 0.022, 0.05, 0.5402], ["Ti", 0.443, 0.7772, 0.8683], ["Ti", 0.5394, 0.2649, 0.643], ["O", 0.4791, 0.3197, 0.688], ["O", 0.217, 0.8268, 0.5542], ["O", 0.5841, 0.7083, 0.9578], ["O", 0.4853, 0.3675, 0.7803], ["O", 0.7707, 0.7695, 0.5486], ["Ti", 0.7124, 0.0139, 0.5352], ["O", 0.8723, 0.9428, 0.5909], ["O", 0.5446, 0.1263, 0.6713], ["O", 0.4393, 0.6143, 0.6137], ["O", 0.6199, 0.8933, 0.5263], ["O", 0.9408, 0.3877, 0.9151], ["O", 0.3034, 0.3368, 0.7576], ["O", 0.5477, 0.7626, 0.6845], ["O", 0.4041, 0.1022, 0.8868], ["O", 0.5226, 0.4132, 0.5328], ["O", 0.3155, 0.4711, 0.582], ["Ga", 0.7996, 0.1987, 0.7592], ["Ti", 0.8161, 0.4272, 0.9389], ["O", 0.6219, 0.8156, 0.7648], ["O", 0.5113, 0.1532, 0.8166], ["O", 0.0846, 0.2027, 0.8772], ["Ga", 0.8589, 0.3267, 0.5598], ["O", 0.1066, 0.385, 0.9639], ["O", 0.1795, 0.2082, 0.8152], ["O", 0.7295, 0.529, 0.9641], ["O", 0.6118, 0.3905, 0.845], ["Ti", 0.4439, 0.0543, 0.7846], ["O", 0.7453, 0.7505, 0.7085], ["O", 0.5743, 0.6865, 0.5492], ["Ti", 0.9662, 0.0075, 0.7617], ["O", 0.1483, 0.7241, 0.6695], ["O", 0.2183, 0.9283, 0.7049], ["Ga", 0.1875, 0.2634, 0.765], ["Ga", 0.474, 0.1569, 0.5671], ["O", 0.323, 0.462, 0.9105], ["O", 0.4029, 0.6707, 0.9004], ["O", 0.5129, 0.9529, 0.8054], ["O", 0.6333, 0.0994, 0.5059], ["O", 0.6967, 0.2283, 0.6616], ["O", 0.7451, 0.313, 0.5288], ["O", 0.9198, 0.5059, 0.7306], ["Ti", 0.9024, 0.8625, 0.9191], ["O", 0.8367, 0.5927, 0.6292], ["Ga", 0.1014, 0.8163, 0.7952], ["O", 0.3153, 0.973, 0.6057], ["O", 0.0991, 0.5701, 0.8817], ["Ti", 0.6154, 0.5892, 0.939], ["Ga", 0.81, 0.3125, 0.6594], ["O", 0.3389, 0.724, 0.7016], ["O", 0.9331, 0.853, 0.8536], ["O", 0.4223, 0.1733, 0.6183], ["O", 0.3379, 0.6483, 0.5387], ["O", 0.1758, 0.1424, 0.6047], ["Ti", 0.8998, 0.8191, 0.5641], ["Ga", 0.0633, 0.7095, 0.8762], ["O", 0.1472, 0.2415, 0.5288], ["O", 0.5775, 0.8128, 0.8585], ["Ti", 0.3487, 0.3408, 0.9331], ["Ga", 0.6497, 0.1383, 0.8313], ["Ti", 0.9749, 0.2927, 0.8763], ["Ti", 0.3573, 0.4034, 0.8097], ["Ga", 0.43, 0.297, 0.7376], ["O", 0.7455, 0.4519, 0.7955], ["O", 0.8796, 0.8752, 0.665], ["O", 0.684, 0.4891, 0.573], ["O", 0.2, 0.041, 0.9484], ["O", 0.9419, 0.5689, 0.9401], ["Ga", 0.6704, 0.7108, 0.6643], ["O", 0.1858, 0.1202, 0.7524], ["O", 0.0305, 0.5232, 0.6547], ["Ga", 0.6315, 0.3586, 0.7893], ["Ti", 0.7354, 0.4973, 0.621], ["O", 0.644, 0.5798, 0.6532], ["Ga", 0.9368, 0.0066, 0.6658], ["O", 0.3015, 0.0973, 0.6786], ["O", 0.7702, 0.8413, 0.8197], ["O", 0.7039, 0.7925, 0.6226], ["Ti", 0.4515, 0.6104, 0.798], ["O", 0.0315, 0.0067, 0.706], ["O", 0.4992, 0.5172, 0.9469], ["O", 0.725, 0.3292, 0.9299], ["Ti", 0.8815, 0.7463, 0.8162], ["Ti", 0.1699, 0.0643, 0.7043], ["O", 0.075, 0.3356, 0.7454], ["O", 0.0992, 0.335, 0.6095], ["O", 0.6483, 0.3761, 0.7325], ["Ti", 0.0762, 0.3419, 0.5584], ["O", 0.47, 0.2992, 0.9135], ["Ti", 0.3943, 0.4938, 0.6339], ["O", 0.4257, 0.5028, 0.8394], ["Ti", 0.4499, 0.6972, 0.5702], ["Ti", 0.9096, 0.5633, 0.6743], ["O", 0.9641, 0.8351, 0.5189], ["O", 0.4504, 0.0317, 0.5471], ["Ti", 0.4002, 0.3739, 0.5554], ["Ga", 0.8915, 0.0994, 0.9188], ["O", 0.4477, 0.3735, 0.6124], ["Ga", 0.1794, 0.0643, 0.8094], ["O", 0.3865, 0.8607, 0.513], ["O", 0.1092, 0.1875, 0.686], ["O", 0.1337, 0.5774, 0.9662], ["O", 0.7937, 0.4483, 0.6783], ["Ti", 0.6288, 0.8803, 0.8166], ["Ga", 0.1487, 0.1131, 0.5518], ["Ga", 0.0492, 0.4778, 0.745], ["O", 0.0002, 0.171, 0.9464], ["O", 0.786, 0.6677, 0.7885], ["O", 0.1187, 0.3868, 0.8868], ["O", 0.4737, 0.9712, 0.7297], ["O", 0.9405, 0.2642, 0.6648], ["O", 0.0023, 0.9986, 0.9113], ["O", 0.8036, 0.0557, 0.6559], ["Ga", 0.3196, 0.0042, 0.8677], ["O", 0.7135, 0.109, 0.7346], ["O", 0.697, 0.0097, 0.8278], ["Ti", 0.6705, 0.2014, 0.9336], ["O", 0.4712, 0.5236, 0.6852], ["Ti", 0.2307, 0.5603, 0.5561], ["Ti", 0.6263, 0.8102, 0.5699], ["O", 0.9872, 0.3841, 0.8326], ["O", 0.6868, 0.5617, 0.728], ["O", 0.3392, 0.4132, 0.505], ["O", 0.8749, 0.9215, 0.7431]]}, "definitions": "The barrier for holes is the channel's valence edge less the insulator's, and that for electrons is the insulator's conduction edge less the channel's. By our own rule, the glass's valence edge passes over one filled level for every 20 anions, which in oxides usually puts it 0.2 to 0.7 eV under the highest, and with nitrogen can put it further. Its conduction edge passes over up to as many empty levels that are spread over fewer than ten atoms.", "notes_on_the_results": {"caveats": ["The channel has next to no gap in this calculation, and any that the real one has would lower the barrier for electrons."]}, "run_times": ["r²SCAN and HSE06 on the channel's crystal in our DFT code (8 atoms): 59 s on 16 vCPUs (AMD EPYC).", "melt, quench and vibrations of the glass with PET-MAD, 6 runs (112 atoms): 2,426 to 2,593 s each on 4 vCPUs (AMD EPYC).", "r²SCAN relaxation of the glass in our DFT code, 6 runs (112 atoms): 169 to 519 s each on 16 vCPUs (AMD EPYC).", "levels of the glass in our DFT code, once with HSE06 and twice with dielectric-dependent PBE0, 6 runs (112 atoms): 354 to 638 s each on 16 vCPUs (AMD EPYC).", "melt and quench of the insulator on the channel with PET-MAD, 10 runs (296 atoms): 779 to 1,493 s each on 16 vCPUs (Intel Xeon).", "r²SCAN relaxation of the stack in our DFT code, 10 runs (296 atoms): 512 to 1,084 s each on 16 vCPUs (AMD EPYC, Intel Xeon)."]}